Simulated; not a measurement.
{"formula": "Zr8C2O", "space_group": "C2/m", "property": "optical response and colour of a metal", "method": {"name": "r²SCAN", "program": "dft", "known_error": "In our tests on 21 metals, its reflectance near 633 nm missed the measured one by 4 percentage points in the median, but by 19 to 28 in copper, TiN and AuAl₂, and in an earlier test by 38 in VN."}, "notes": ["The spectrum is that of independent particles, without local fields or spin–orbit coupling. The free electrons' damping isn't calculated, but taken as 0.1 eV. The transitions between bands are smeared by 0.1 eV, and their lifetimes, which would smooth peaks and dips, are left out.", "A reflectance is a flat surface's at normal incidence, and the colour is that of its mirror reflection in daylight. They and ε are means over polarisations. The film is free-standing and has that mean ε, and the sunlight is AM1.5G. The sphere is far smaller than the wavelength, and a value for a range is a mean over photon energy.", "The lowest plasmon is taken as the first energy at which ε₁ rises through zero with an ε₂ under 2, or under 5 if that zero is sharp. The strongest peak of energy loss can lie far higher. Over 8 eV ε₁ often grazes zero, so the plasmon can be many eV wide, and another zero could have counted. Its energy hasn't been tested against measurement."], "values": {"unscreened_plasma_energy_of_free_electrons_eV": 2.42, "least_unscreened_plasma_energy_over_polarisations_eV": 2.0, "polarisation_of_plasmon_and_onset": "in the direction in which the crystal conducts best", "lowest_plasmon_eV": 16.97, "interband_onset_eV": null, "reflectance_percent": {"450 nm": 48, "550 nm": 50, "633 nm": 49, "650 nm": 50}, "permittivity_at_633_nm": {"ε1": 2.9, "ε2": 18}, "interband_ε2": {"0.5 eV": 70, "0.75 eV": 43, "1 eV": 30, "1.25 eV": 23, "1.5 eV": 23, "2 eV": 18, "3 eV": 12, "5 eV": 8.6}, "colour_CIELAB": {"L*": 76, "a*": -1, "b*": 2, "C*": 2}, "sunlight_absorbed_by_an_opaque_piece_percent": 46, "daylight_through_a_10_nm_film_percent": 26, "width_of_hyperbolic_range_eV": 0.0, "absorption_of_a_small_sphere_in_water_um2_per_um3": {"400 to 700 nm": 16, "700 to 1350 nm": 5.8}, "mean_interband_ε2_from_800_to_2500_nm": 35}, "structure": {"cell": {"a": 10.444, "b": 7.742, "c": 4.939, "beta": 90.83}, "sites": [["Zr", "4i", 0.1753, 0, 0.7391], ["Zr", "4i", 0.3918, 0, 0.2471], ["Zr", "8j", 0.1038, 0.2113, 0.2408], ["C", "4i", 0.3864, 0, 0.7444], ["O", "2a", 0, 0, 0]], "relaxed_in": "r²SCAN", "starting_structure": "a calculated one from the Alexandria database"}, "ground_state": {"method": "r²SCAN", "program": "dft", "energy_above_hull_meV_per_atom": 62, "magnetic_order": "none"}, "notes_on_the_results": {"notes": ["The free electrons' plasma energy is 2.42 eV (2.7 at 38° from c, 2.5 at 39° from a and 2.0 along b). The plasmon is given for light polarised in the direction in which the crystal conducts best. That polarisation's ε₁ first rises through zero at 1.08 eV, but with an ε₂ of 29 that is too damped to count as a plasmon. The lowest zero that is sharp, or has little loss, is the plasmon at 16.97 eV.", "For light polarised in the direction in which the crystal conducts best, the ε₂ of the transitions between bands is already over 1 at 0.3 eV, the lowest energy that is looked at, so no onset is given. A clear window, in which it stays under 1 just above the plasmon, is looked for only where the plasmon lies under 5 eV.", "At 633 nm, depending on the polarisation, the reflectance runs from 47 to 52%, a contrast of 4 points by the unrounded values.", "The absorption of a small sphere of it in water has no strong, clear peak between 0.5 and 5 eV, but rises to 55 μm² per μm³ by 5 eV. The sphere's plasmon needs ε₁ near −3.5 and a small ε₂.", "From 2.26 eV to 5.17 eV, ε₁ is negative for one polarisation and positive for another, and that is the widest of several such stretches. But to count as hyperbolic it has to be larger in size than ε₂ in both, and no such range is 0.05 eV wide. Within that stretch it comes nearest at 3.49 eV, where ε is −1.8 + 12i at 26° from c and 1.8 + 12i along b."]}, "run_times": {"this_property": ["r²SCAN single point with independent-particle optics (11 atoms, 288 k-points, 99 empty bands): 20 min on 16 vCPUs (AMD EPYC)."]}}